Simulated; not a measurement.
{"formula": "LiCeOTe", "space_group": "P4/nmm", "property": "refractive index and optical absorption", "method": {"name": "r²SCAN by independent particles, moved to HSE06's gap, without excitons, local fields, phonons or spin–orbit coupling", "program": "dft", "known_error": "We have no test on magnets, and in our tests on 54 other crystals with direct gaps over 1.2 eV, it missed the refractive index measured below the gap by 3% on average."}, "notes": ["Spin–orbit coupling, which is left out, splits a partly filled f shell, and may change the gap and this spectrum markedly.", "The onsets share the error of HSE06's gap. We have no test on such magnets, and in our tests on 44 magnetic insulators of 3d metals HSE06 missed the measured gap by 0.7 eV on average.", "The remaining notes are on the crystal's structure and ground state.", "r²SCAN leaves the 4f electron of trivalent Ce at the Fermi level, which can make an insulator a metal. A partly filled 4f shell has several states in r²SCAN, and a calculation can end in one that is up to 0.1 eV per atom above the lowest.", "r²SCAN can choose the wrong magnetic order, or give one to a crystal that really has none."], "caution": "Some of these results are doubtful; see the notes after them.", "values": {"refractive_index_at_long_wavelengths": 2.2, "electronic_permittivity": 4.83, "refractive_index_at_589_nm": 2.27, "refractive_index_at_589_nm_by_polarisation": {"across c": 2.29, "along c": 2.23}, "birefringence_at_long_wavelengths": 0.067, "birefringence_at_589_nm": 0.077, "abbe_number": 23, "onset_of_direct_absorption_at_1_per_μm_eV": 3.11, "onset_above_band_gap_eV": 0.3, "onset_of_direct_absorption_at_10_per_μm_eV": 5.13, "direct_absorption_at_589_nm_per_μm": 0, "efficiency_of_an_ideal_solar_cell_0.5_μm_thick_by_direct_absorption_percent": 2.6}, "structure": {"origin_choice": 2, "cell": {"a": 4.196, "c": 9.62}, "sites": [["Li", "2a", 0.75, 0.25, 0], ["Ce", "2c", 0.25, 0.25, 0.3823], ["O", "2b", 0.75, 0.25, 0.5], ["Te", "2c", 0.25, 0.25, 0.8164]], "relaxed_in": "r²SCAN", "starting_structure": "a calculated one from the Open Quantum Materials Database"}, "ground_state": {"method": "r²SCAN", "program": "dft", "energy_above_hull_meV_per_atom": 10, "magnetic_order": "antiferromagnetic", "kind_of_order_is_decided_in_this_method": false}, "notes_on_the_results": {"notes": ["Every transition is moved up by 2.21 eV, which makes the least direct gap 3.02 eV, as in HSE06. The band gap in HSE06 is 2.81 eV, and without phonons nothing is absorbed between the two.", "The transition across r²SCAN's least direct gap is forbidden or nearly so: its Kane energy 2|p|²/m is under 0.01 eV. The first transition at that point whose mean Kane energy is 1 eV or more lies 2.19 eV higher.", "Some polarisation reaches 1 per μm at 3.07 eV, and at 3.27 eV all of them do, a spread of 0.21 eV. By axis, it is first reached at 3.12 eV across c and 3.07 eV along c. In between, the strongest absorption falls back to 1.4 per μm, at 3.24 eV.", "Up to 10 eV, the mean ε₂, smoothed by 0.1 eV, has peaks of 0.40 at 3.8 eV, 8.0 at 6.5 eV and 10 at 8.4 eV.", "Sunlight (AM1.5G) offers 3.0 mA/cm² above the band gap of 2.81 eV, of which a film 500 nm thick on a mirror, with no reflection at its front, absorbs 1.2 by direct transitions. With only the radiative loss of a perfect absorber with that gap, a film's efficiency would be 2.6%. That is as uncertain as the absorption near the edge.", "The shift exceeds the gap that it corrects, so the strength of the absorption near the edge is uncertain. Where that absorption is strong, the index is uncertain too, even at long wavelengths. In a magnet one shift for all transitions is crude, and those within an ion's own shell, which colour many such crystals, are missing. Its magnetic order, with its orbitals, has less symmetry than the given structure, and so adds to any difference between polarisations. Domains, or warmth, would average that part out. If p, d or f levels of Te form a band edge, spin–orbit coupling mixes them, which can brighten a weak or forbidden transition, though not one that parity forbids, and can shrink the spread between polarisations. r²SCAN misplaces the f levels of Ce, so the transitions from or to them are unreliable.", "The order of its spins splits polarisations that the given structure makes alike, so the spread of the onsets is unsure, and the birefringence may owe something to that order.", "The remaining notes are on the crystal's structure and ground state.", "The magnetic order is undecided, since the states that were compared may fill their orbitals differently.", "In its magnetic order, a distortion shifts atoms by up to 0.02 Å, which is averaged out in the structure that is given.", "Beside the open 4f shell of trivalent Ce, the gap in r²SCAN usually opens at the 4f levels, and one of this size was typically a third of HSE06's in our tests."]}, "run_times": {"this_property": ["HSE06 single point with band energies, with its SCF unconverged, 2 runs (16 atoms, 30 k-points, bands at 9 k-points, spin-polarised): 1.9 to 3.2 min each on 16 vCPUs.", "PBEsol+U single point, 3 runs (16 atoms, 8 k-points, spin-polarised): 28 s to 5.2 min each on 4 vCPUs (Intel Xeon), summing to 7.1 min.", "PBEsol+U search for the lowest filling of the orbitals (16 atoms, 8 k-points, spin-polarised, light settings): 87 s on 4 vCPUs (Intel Xeon).", "HSE06 single point with band energies (16 atoms, 30 k-points, bands at 9 k-points, spin-polarised): 7.7 min on 16 vCPUs (Intel Xeon).", "r²SCAN single point with independent-particle optics, 2 runs (16 atoms, 120 k-points, spin-polarised): 4.4 min (1 k-point for the optics, 71 empty bands) and 61 min (113 empty bands, k·p interpolation between the k-points) on 16 vCPUs.", "Together these used 22 vCPU-hours."]}}